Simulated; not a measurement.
{"formula": "Ag5Bi", "space_group": "Cmmm", "property": "Bader charges", "method": {"name": "r²SCAN, with Bader's analysis of the density", "program": "our DFT code", "known_error": "In our tests on over 100 crystals, our DFT code's and VASP's mean charges of an element differed by 0.01 e in the median, and by about 0.3 e at most, in perchlorates, where our DFT code's match a calculation with all the electrons."}, "notes": ["A Bader charge is not an oxidation state: in a salt it's usually smaller, and in an alloy it also counts how the atoms share the space.", "Our own script averages the atoms' charges, and gives any maximum of the density on a bond between two like atoms of a non-metal or metalloid to those atoms.", "Electrons between the atoms, as in an electride, count as an atom's unless the density has a maximum there.", "The values leave out spin–orbit coupling."], "structure": {"cell": {"a": 4.253, "b": 12.923, "c": 4.234}, "sites": [["Ag", "2a", 0, 0, 0], ["Ag", "4i", 0, 0.3254, 0], ["Ag", "4j", 0, 0.1737, 0.5], ["Bi", "2c", 0.5, 0, 0.5]], "relaxed_in": "r²SCAN", "starting_structure": "a calculated one from the Alexandria database"}, "values": {"mean_charges_e": {"Ag": -0.02, "Bi": 0.11}, "mean_basin_volumes_Å3": {"Ag": 18.4, "Bi": 24.2}}, "ground_state": {"method": "r²SCAN", "program": "our DFT code", "energy_above_hull_meV_per_atom": 73, "magnetic_order": "none"}, "run_times": {"this_property": ["Our DFT code, r²SCAN single point with Bader charges (6 atoms, 756 k-points): 24 s on 4 vCPUs (AMD EPYC)."]}}